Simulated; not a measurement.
{"formula": "TlTa(AsO4)2", "space_group": "P-3m1", "property": "band gap", "method": {"name": "HSE06, without phonons or spin–orbit coupling, but for the values that name the coupling", "program": "dft"}, "notes": ["The change that spin–orbit coupling makes to the gap is from HSE06 made self-consistent with it."], "values": {"band_gap_eV": 4.58, "gap_type": "indirect", "valence_top_at": "L", "conduction_bottom_at": "A", "least_direct_gap_eV": 4.96, "least_direct_gap_at": "L", "band_gap_with_spin_orbit_eV": 4.53, "least_direct_gap_with_spin_orbit_eV": 4.92}, "structure": {"cell": {"a": 5.423, "c": 8.033}, "sites": [["Tl", "1a", 0, 0, 0], ["Ta", "1b", 0, 0, 0.5], ["As", "2d", "1/3", "2/3", 0.2713], ["O", "2d", "1/3", "2/3", 0.0691], ["O", "6i", 0.1675, 0.8325, 0.3555]], "relaxed_in": "r²SCAN", "starting_structure": "a calculated one from the Alexandria database"}, "ground_state": {"method": "r²SCAN", "program": "dft", "energy_above_hull_meV_per_atom": 38, "band_gap_eV": 3.69, "band_gap_with_spin_orbit_eV": 3.62, "magnetic_order": "none"}, "notes_on_the_results": {"on_the_method": {"known_error": "In our tests on 35 oxides of early transition metals to which it gave over 4 eV, HSE06's gap was always wider than the measured one, mostly an edge of absorption, by 1.0 eV on average."}}, "run_times": {"this_property": ["HSE06 single point with band energies, 2 runs (12 atoms): 19 s (18 k-points, bands at 1 k-point) and 33 s (36 k-points, bands at 3 k-points) on 16 vCPUs (Intel Xeon).", "HSE06+SOC single point with band energies (12 atoms, 18 k-points, bands at 1 k-point): 59 s on 16 vCPUs (Intel Xeon).", "Together these used 30 vCPU-minutes."]}}